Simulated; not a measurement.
{"formula": "K2MoO3S", "space_group": "C2/m", "property": "electric field gradients and quadrupole couplings", "method": {"name": "r²SCAN", "program": "dft", "known_error": "In our tests on 74 crystals, 83 quadrupole couplings of various elements lay typically 10% from the measured ones, and within 25% four times in five, though small ones can be far off."}, "notes": ["The gradients are for atoms at rest. Vzz is the tensor's principal value of largest size. A coupling is the size of eQVzz/h, for the isotope's tabulated quadrupole moment Q (Stone, IAEA, INDC(NDS)-0833, 2021). A site's number counts its element's sites in the structure's order.", "The remaining notes are on the crystal's structure and ground state.", "In a wide-gap oxide of Ti, V, Nb, Ta, Mo or W, the gap in r²SCAN is typically 0 to 15% below the measured edge of absorption, by our tests."], "values": {"sites": {"K1": {"Vzz_1e21_V_per_m2": -1.16, "asymmetry": 0.04, "Vzz_axis": "at 44° to its shortest bond (to O)", "isotope": "39K", "quadrupole_coupling_size_MHz": 1.7, "highest_NQR_line_MHz": 0.848}, "K2": {"Vzz_1e21_V_per_m2": -0.92, "asymmetry": 0.39, "Vzz_axis": "at 25° to its shortest bond (to O)", "isotope": "39K", "quadrupole_coupling_size_MHz": 1.35, "highest_NQR_line_MHz": 0.69}, "Mo": {"Vzz_1e21_V_per_m2": 3.29, "asymmetry": 0.05, "isotope": "95Mo", "quadrupole_coupling_size_MHz": 1.75, "highest_NQR_line_MHz": 0.524}, "O1": {"Vzz_1e21_V_per_m2": -1.58, "asymmetry": 0.64, "isotope": "17O", "quadrupole_coupling_size_MHz": 0.978, "highest_NQR_line_MHz": 0.275}, "O2": {"Vzz_1e21_V_per_m2": -1.63, "asymmetry": 0.7, "isotope": "17O", "quadrupole_coupling_size_MHz": 1.01, "highest_NQR_line_MHz": 0.281}, "S": {"Vzz_1e21_V_per_m2": 4.75, "asymmetry": 0.14, "isotope": "33S", "quadrupole_coupling_size_MHz": 7.97, "highest_NQR_line_MHz": 4.0}}}, "structure": {"cell": {"a": 12.953, "b": 6.144, "c": 7.611, "beta": 109.24}, "sites": [["K", "4i", 0.0077, 0, 0.2952], ["K", "4i", 0.3265, 0, 0.7645], ["Mo", "4i", 0.3503, 0, 0.2908], ["O", "4i", 0.4493, 0, 0.1802], ["O", "8j", 0.1343, 0.2659, 0.5699], ["S", "4i", 0.1811, 0, 0.0824]], "relaxed_in": "r²SCAN", "starting_structure": "a calculated one from the Materials Project"}, "ground_state": {"method": "r²SCAN", "program": "dft", "energy_above_hull_meV_per_atom": 0, "magnetic_order": "none"}, "run_times": {"this_property": ["r²SCAN single point with electric field gradients (14 atoms, 135 k-points): 16 s on 4 vCPUs (AMD EPYC)."]}}